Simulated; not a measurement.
{"material": "amorphous Sr₀.₇Al₀.₃O₁.₁₅ on GaN", "family": "amorphous insulators on GaN and silicon carbide", "design": {"channel": "GaN", "host": "Sr", "guest": "Al", "share": 0.3, "nitrogen": 0}, "what": "one periodic stack of amorphous Sr₀.₇Al₀.₃O₁.₁₅ and GaN(0001), with two interfaces", "formula": "Al16Ga120Sr37H18N120O70", "method": "Quenched from the melt with the learned potential PET-MAD, and partly relaxed in r²SCAN with the channel's inner planes held. The barriers use this stack's line-up, HSE06 edges for the channel, and dielectric-dependent PBE0 edges for the vibrating glass. The channel is two mirrored halves, whose backs are capped with hydrogen and face each other across a gap.", "check_against_measurements": {"summary": "Barriers for holes were compared with 18 photoemission values from three groups, mostly of simple oxides on GaN. A change of insulator within one group's values was 0.63 eV off, against 1.03 eV for predicting no change, but among the metal oxides alone it was hardly better than predicting no change. Barriers for electrons failed the same check (1.6 eV off, no better than no change), and oxynitrides, the interface's own dipole and the other properties are unchecked.", "properties": {"barrier for holes": {"bar": "missed, with an error in a change of 0.63 eV, where 0.5 was allowed and predicting no change gives 1.03", "least_change_taken_as_resolved": "0.65 eV"}}, "failed": {"barrier for electrons": "an error in a change of 1.63 eV, against a bar of 0.50 and 1.60 for predicting no change"}}, "known_limit": "Against 12 measured cases on GaN and SiC, ten of this method's conduction edges were within about 0.8 eV, as often high as low. MgO's was about 3 eV too low, and that of an oxide of Al and Ti 1.5 eV too high. So a change in the barrier for electrons between insulators was no better than predicting none.", "caveats": ["By our own rule, a cell is partly crystallised if its cations' strongest Bragg peak is over half a perfect crystal's. Glassy ones have 0.15 to 0.4 of it, and some lie between.", "The hybrid's gaps of these glasses can miss those of real films by about 2 eV either way. Silica's is 9.9 eV against a measured 8.9 (Afanas'ev and Stesmans, 2000), and MgO's barriers on GaN are 2.3 eV for holes and 0.1 for electrons, against a measured 1.2 and 2.8 (Supardan and colleagues, 2019)."], "quench_ps": 13.8, "partly_crystallised": false, "strongest_bragg_peak_of_the_cations": 0.154, "barriers_ev": {"electrons": 1.326, "holes": 0.802}, "r2scan_gap_at_one_k_point_ev": 2.122, "largest_force_left_ev_angstrom": 0.068, "structure_from_learned_potential": {"lattice_angstrom": [[9.567, 5.524, 0.0], [-9.567, 5.524, 0.0], [0.0, 0.0, 51.275]], "sites_fractional": [["Ga", 0.0047, 0.5211, 0.5445], ["Ga", 0.1479, 0.8174, 0.5433], ["Ga", 0.007, 0.0024, 0.5473], ["Ga", 0.1718, 0.3397, 0.5408], ["Ga", 0.3262, 0.6593, 0.5475], ["Ga", 0.3411, 0.165, 0.5458], ["Ga", 0.4997, 0.4892, 0.5521], ["Ga", 0.6715, 0.8383, 0.5493], ["Ga", 0.4884, 0.9879, 0.5506], ["Ga", 0.6709, 0.3353, 0.5501], ["Ga", 0.8492, 0.6634, 0.5435], ["Ga", 0.847, 0.1739, 0.55], ["N", 0.1734, 0.6688, 0.5313], ["N", 0.3237, 0.9876, 0.5348], ["N", 0.1734, 0.172, 0.5348], ["N", 0.3438, 0.5013, 0.5348], ["N", 0.4991, 0.8272, 0.5359], ["N", 0.5076, 0.3354, 0.5347], ["N", 0.6716, 0.6625, 0.5386], ["N", 0.8399, 0.0058, 0.5356], ["N", 0.6665, 0.1618, 0.5386], ["N", 0.8297, 0.4914, 0.5322], ["N", 0.9965, 0.8379, 0.5312], ["N", 0.0057, 0.3459, 0.5351], ["Ga", 0.168, 0.6668, 0.4945], ["Ga", 0.3332, 0.9981, 0.4967], ["Ga", 0.1675, 0.1655, 0.496], ["Ga", 0.3373, 0.5024, 0.4963], ["Ga", 0.5001, 0.8332, 0.4976], ["Ga", 0.5025, 0.3353, 0.4971], ["Ga", 0.6662, 0.6659, 0.4981], ["Ga", 0.8337, 0.0005, 0.4974], ["Ga", 0.6662, 0.1659, 0.4987], ["Ga", 0.8317, 0.4979, 0.4951], ["Ga", 0.9995, 0.8344, 0.4945], ["Ga", 0.9985, 0.3342, 0.4961], ["N", 0.0, 0.5, 0.4841], ["N", 0.1667, 0.8333, 0.4841], ["N", 0.0, 0.0, 0.4841], ["N", 0.1667, 0.3333, 0.4841], ["N", 0.3333, 0.6667, 0.4841], ["N", 0.3333, 0.1667, 0.4841], ["N", 0.5, 0.5, 0.4841], ["N", 0.6667, 0.8333, 0.4841], ["N", 0.5, 0.0, 0.4841], ["N", 0.6667, 0.3333, 0.4841], ["N", 0.8333, 0.6667, 0.4841], ["N", 0.8333, 0.1667, 0.4841], ["Ga", 0.0, 0.5, 0.4459], ["Ga", 0.1667, 0.8333, 0.4459], ["Ga", 0.0, 0.0, 0.4459], ["Ga", 0.1667, 0.3333, 0.4459], ["Ga", 0.3333, 0.6667, 0.4459], ["Ga", 0.3333, 0.1667, 0.4459], ["Ga", 0.5, 0.5, 0.4459], ["Ga", 0.6667, 0.8333, 0.4459], ["Ga", 0.5, 0.0, 0.4459], ["Ga", 0.6667, 0.3333, 0.4459], ["Ga", 0.8333, 0.6667, 0.4459], ["Ga", 0.8333, 0.1667, 0.4459], ["N", 0.1667, 0.6667, 0.4334], ["N", 0.3333, 1.0, 0.4334], ["N", 0.1667, 0.1667, 0.4334], ["N", 0.3333, 0.5, 0.4334], ["N", 0.5, 0.8333, 0.4334], ["N", 0.5, 0.3333, 0.4334], ["N", 0.6667, 0.6667, 0.4334], ["N", 0.8333, 1.0, 0.4334], ["N", 0.6667, 0.1667, 0.4334], ["N", 0.8333, 0.5, 0.4334], ["N", 0.0, 0.8333, 0.4334], ["N", 1.0, 0.3333, 0.4334], ["Ga", 0.1667, 0.6667, 0.3952], ["Ga", 0.3333, 1.0, 0.3952], ["Ga", 0.1667, 0.1667, 0.3952], ["Ga", 0.3333, 0.5, 0.3952], ["Ga", 0.5, 0.8333, 0.3952], ["Ga", 0.5, 0.3333, 0.3952], ["Ga", 0.6667, 0.6667, 0.3952], ["Ga", 0.8333, 1.0, 0.3952], ["Ga", 0.6667, 0.1667, 0.3952], ["Ga", 0.8333, 0.5, 0.3952], ["Ga", 0.0, 0.8333, 0.3952], ["Ga", 1.0, 0.3333, 0.3952], ["N", 0.0, 0.5, 0.3828], ["N", 0.1667, 0.8333, 0.3828], ["N", 0.0, 0.0, 0.3828], ["N", 0.1667, 0.3333, 0.3828], ["N", 0.3333, 0.6667, 0.3828], ["N", 0.3333, 0.1667, 0.3828], ["N", 0.5, 0.5, 0.3828], ["N", 0.6667, 0.8333, 0.3828], ["N", 0.5, 0.0, 0.3828], ["N", 0.6667, 0.3333, 0.3828], ["N", 0.8333, 0.6667, 0.3828], ["N", 0.8333, 0.1667, 0.3828], ["Ga", 0.0, 0.5, 0.3446], ["Ga", 0.1667, 0.8333, 0.3446], ["Ga", 0.0, 0.0, 0.3446], ["Ga", 0.1667, 0.3333, 0.3446], ["Ga", 0.3333, 0.6667, 0.3446], ["Ga", 0.3333, 0.1667, 0.3446], ["Ga", 0.5, 0.5, 0.3446], ["Ga", 0.6667, 0.8333, 0.3446], ["Ga", 0.5, 0.0, 0.3446], ["Ga", 0.6667, 0.3333, 0.3446], ["Ga", 0.8333, 0.6667, 0.3446], ["Ga", 0.8333, 0.1667, 0.3446], ["N", 0.1667, 0.6667, 0.3321], ["N", 0.3333, 1.0, 0.3321], ["N", 0.1667, 0.1667, 0.3321], ["N", 0.3333, 0.5, 0.3321], ["N", 0.5, 0.8333, 0.3321], ["N", 0.5, 0.3333, 0.3321], ["N", 0.6667, 0.6667, 0.3321], ["N", 0.8333, 1.0, 0.3321], ["N", 0.6667, 0.1667, 0.3321], ["N", 0.8333, 0.5, 0.3321], ["N", 0.0, 0.8333, 0.3321], ["N", 1.0, 0.3333, 0.3321], ["H", 0.3333, 1.0, 0.3122], ["H", 0.1667, 0.1667, 0.3122], ["H", 0.3333, 0.5, 0.3122], ["H", 0.5, 0.8333, 0.3122], ["H", 0.6667, 0.6667, 0.3122], ["H", 0.6667, 0.1667, 0.3122], ["H", 0.8333, 0.5, 0.3122], ["H", 0.0, 0.8333, 0.3122], ["H", 1.0, 0.3333, 0.3122], ["Ga", 0.999, 0.5026, 0.9981], ["Ga", 0.1633, 0.8357, 0.0013], ["Ga", 0.9977, 0.0015, 0.9979], ["Ga", 0.1635, 0.3316, 0.0087], ["Ga", 0.3322, 0.675, 0.9992], ["Ga", 0.3316, 0.167, 0.0021], ["Ga", 0.4974, 0.5008, 0.9984], ["Ga", 0.6694, 0.8404, 0.9982], ["Ga", 0.4973, 0.0022, 0.9989], ["Ga", 0.6644, 0.3371, 0.9989], ["Ga", 0.8302, 0.6674, 0.9988], ["Ga", 0.8327, 0.1692, 0.0002], ["N", 0.1644, 0.6679, 0.0128], ["N", 0.3326, 0.0016, 0.0134], ["N", 0.1623, 0.1641, 0.0137], ["N", 0.3312, 0.5038, 0.0113], ["N", 0.5014, 0.8366, 0.0118], ["N", 0.4986, 0.3377, 0.0129], ["N", 0.6612, 0.6683, 0.0113], ["N", 0.8345, 0.0032, 0.0126], ["N", 0.6645, 0.1691, 0.0116], ["N", 0.8323, 0.5004, 0.0119], ["N", 0.9963, 0.8366, 0.0122], ["N", 0.9981, 0.3361, 0.0132], ["Ga", 0.1661, 0.6664, 0.0504], ["Ga", 0.3338, 0.9996, 0.0509], ["Ga", 0.1655, 0.1633, 0.0518], ["Ga", 0.3363, 0.5034, 0.051], ["Ga", 0.5012, 0.8345, 0.05], ["Ga", 0.5009, 0.3347, 0.0506], ["Ga", 0.6665, 0.6674, 0.0497], ["Ga", 0.8335, 0.9999, 0.0502], ["Ga", 0.6657, 0.1669, 0.05], ["Ga", 0.8332, 0.5001, 0.0499], ["Ga", 0.9992, 0.8336, 0.0502], ["Ga", 0.9969, 0.3339, 0.0515], ["N", 0.0, 0.5, 0.0631], ["N", 0.1667, 0.8333, 0.0631], ["N", 0.0, 0.0, 0.0631], ["N", 0.1667, 0.3333, 0.0631], ["N", 0.3333, 0.6667, 0.0631], ["N", 0.3333, 0.1667, 0.0631], ["N", 0.5, 0.5, 0.0631], ["N", 0.6667, 0.8333, 0.0631], ["N", 0.5, 0.0, 0.0631], ["N", 0.6667, 0.3333, 0.0631], ["N", 0.8333, 0.6667, 0.0631], ["N", 0.8333, 0.1667, 0.0631], ["Ga", 0.0, 0.5, 0.1013], ["Ga", 0.1667, 0.8333, 0.1013], ["Ga", 0.0, 0.0, 0.1013], ["Ga", 0.1667, 0.3333, 0.1013], ["Ga", 0.3333, 0.6667, 0.1013], ["Ga", 0.3333, 0.1667, 0.1013], ["Ga", 0.5, 0.5, 0.1013], ["Ga", 0.6667, 0.8333, 0.1013], ["Ga", 0.5, 0.0, 0.1013], ["Ga", 0.6667, 0.3333, 0.1013], ["Ga", 0.8333, 0.6667, 0.1013], ["Ga", 0.8333, 0.1667, 0.1013], ["N", 0.1667, 0.6667, 0.1138], ["N", 0.3333, 1.0, 0.1138], ["N", 0.1667, 0.1667, 0.1138], ["N", 0.3333, 0.5, 0.1138], ["N", 0.5, 0.8333, 0.1138], ["N", 0.5, 0.3333, 0.1138], ["N", 0.6667, 0.6667, 0.1138], ["N", 0.8333, 1.0, 0.1138], ["N", 0.6667, 0.1667, 0.1138], ["N", 0.8333, 0.5, 0.1138], ["N", 0.0, 0.8333, 0.1138], ["N", 1.0, 0.3333, 0.1138], ["Ga", 0.1667, 0.6667, 0.152], ["Ga", 0.3333, 1.0, 0.152], ["Ga", 0.1667, 0.1667, 0.152], ["Ga", 0.3333, 0.5, 0.152], ["Ga", 0.5, 0.8333, 0.152], ["Ga", 0.5, 0.3333, 0.152], ["Ga", 0.6667, 0.6667, 0.152], ["Ga", 0.8333, 1.0, 0.152], ["Ga", 0.6667, 0.1667, 0.152], ["Ga", 0.8333, 0.5, 0.152], ["Ga", 0.0, 0.8333, 0.152], ["Ga", 1.0, 0.3333, 0.152], ["N", 0.0, 0.5, 0.1644], ["N", 0.1667, 0.8333, 0.1644], ["N", 0.0, 0.0, 0.1644], ["N", 0.1667, 0.3333, 0.1644], ["N", 0.3333, 0.6667, 0.1644], ["N", 0.3333, 0.1667, 0.1644], ["N", 0.5, 0.5, 0.1644], ["N", 0.6667, 0.8333, 0.1644], ["N", 0.5, 0.0, 0.1644], ["N", 0.6667, 0.3333, 0.1644], ["N", 0.8333, 0.6667, 0.1644], ["N", 0.8333, 0.1667, 0.1644], ["Ga", 0.0, 0.5, 0.2026], ["Ga", 0.1667, 0.8333, 0.2026], ["Ga", 0.0, 0.0, 0.2026], ["Ga", 0.1667, 0.3333, 0.2026], ["Ga", 0.3333, 0.6667, 0.2026], ["Ga", 0.3333, 0.1667, 0.2026], ["Ga", 0.5, 0.5, 0.2026], ["Ga", 0.6667, 0.8333, 0.2026], ["Ga", 0.5, 0.0, 0.2026], ["Ga", 0.6667, 0.3333, 0.2026], ["Ga", 0.8333, 0.6667, 0.2026], ["Ga", 0.8333, 0.1667, 0.2026], ["N", 0.1667, 0.6667, 0.2151], ["N", 0.3333, 1.0, 0.2151], ["N", 0.1667, 0.1667, 0.2151], ["N", 0.3333, 0.5, 0.2151], ["N", 0.5, 0.8333, 0.2151], ["N", 0.5, 0.3333, 0.2151], ["N", 0.6667, 0.6667, 0.2151], ["N", 0.8333, 1.0, 0.2151], ["N", 0.6667, 0.1667, 0.2151], ["N", 0.8333, 0.5, 0.2151], ["N", 0.0, 0.8333, 0.2151], ["N", 1.0, 0.3333, 0.2151], ["H", 0.3333, 1.0, 0.235], ["H", 0.1667, 0.1667, 0.235], ["H", 0.3333, 0.5, 0.235], ["H", 0.5, 0.8333, 0.235], ["H", 0.6667, 0.6667, 0.235], ["H", 0.6667, 0.1667, 0.235], ["H", 0.8333, 0.5, 0.235], ["H", 0.0, 0.8333, 0.235], ["H", 1.0, 0.3333, 0.235], ["Al", 0.4738, 0.319, 0.9532], ["Al", 0.7653, 0.7132, 0.7596], ["O", 0.1332, 0.4342, 0.6948], ["O", 0.9435, 0.9104, 0.6359], ["O", 0.8606, 0.7313, 0.9047], ["O", 0.3255, 0.3404, 0.6772], ["O", 0.4726, 0.6955, 0.8795], ["O", 0.5237, 0.2997, 0.745], ["Sr", 0.6019, 0.1484, 0.8465], ["O", 0.7654, 0.5874, 0.7816], ["Sr", 0.8751, 0.7946, 0.8162], ["Sr", 0.6618, 0.1613, 0.9372], ["O", 0.3297, 0.8206, 0.834], ["O", 0.0054, 0.6756, 0.8421], ["O", 0.5934, 0.6512, 0.7483], ["O", 0.8628, 0.2508, 0.8393], ["O", 0.6155, 0.3502, 0.8245], ["O", 0.3294, 0.6883, 0.963], ["O", 0.7253, 0.5867, 0.6278], ["Sr", 0.8236, 0.9042, 0.8824], ["O", 0.1298, 0.3811, 0.6413], ["Al", 0.1635, 0.3311, 0.6724], ["O", 0.6806, 0.627, 0.8404], ["O", 0.1508, 0.9065, 0.8066], ["Sr", 0.0875, 0.9343, 0.7618], ["O", 0.4591, 0.9486, 0.5856], ["Sr", 0.8797, 0.3181, 0.6736], ["O", 0.0029, 0.0277, 0.9618], ["O", 0.7823, 0.9543, 0.8355], ["Sr", 0.5767, 0.8556, 0.7224], ["Sr", 0.185, 0.4581, 0.9461], ["O", 0.6805, 0.8484, 0.5847], ["O", 0.005, 0.6757, 0.5691], ["O", 0.0142, 0.8889, 0.6938], ["Sr", 0.2212, 0.1283, 0.8386], ["O", 0.2675, 0.8402, 0.9199], ["Al", 0.4244, 0.2737, 0.6025], ["O", 0.0248, 0.1317, 0.8624], ["Sr", 0.1975, 0.0573, 0.6639], ["Sr", 0.8805, 0.4596, 0.8041], ["O", 0.4422, 0.6671, 0.7937], ["O", 0.6283, 0.3245, 0.9634], ["O", 0.2094, 0.8361, 0.6438], ["O", 0.1755, 0.8426, 0.9657], ["Sr", 0.2334, 0.9442, 0.6015], ["O", 0.7021, 0.8717, 0.9627], ["O", 0.462, 0.438, 0.5875], ["Al", 0.5144, 0.2647, 0.8905], ["O", 0.041, 0.1487, 0.6774], ["O", 0.56, 0.4294, 0.877], ["O", 0.5572, 0.2909, 0.6254], ["Sr", 0.5447, 0.7516, 0.8353], ["O", 0.0119, 0.4926, 0.9631], ["Sr", 0.7446, 0.9079, 0.6586], ["Sr", 0.8389, 0.7788, 0.5985], ["O", 0.8841, 0.714, 0.7368], ["Sr", 0.6762, 0.1439, 0.6035], ["Al", 0.3332, 0.9202, 0.7171], ["Al", 0.7254, 0.4361, 0.6177], ["O", 0.4371, 0.2644, 0.9205], ["O", 0.6626, 0.2338, 0.7043], ["Al", 0.5557, 0.4475, 0.8426], ["O", 0.8513, 0.8814, 0.7733], ["O", 0.1329, 0.633, 0.7976], ["O", 0.3607, 0.694, 0.7439], ["Sr", 0.355, 0.8257, 0.7815], ["Sr", 0.3519, 0.4548, 0.8829], ["O", 0.405, 0.1591, 0.578], ["Sr", 0.6668, 0.6765, 0.9372], ["Sr", 0.273, 0.6715, 0.6671], ["O", 0.4754, 0.4765, 0.9616], ["O", 0.4736, 0.9867, 0.9629], ["Sr", 0.1204, 0.5355, 0.7351], ["O", 0.3821, 0.4027, 0.8334], ["O", 0.2745, 0.1808, 0.6218], ["Sr", 0.9902, 0.6613, 0.938], ["Al", 0.155, 0.7605, 0.8222], ["O", 0.8348, 0.0552, 0.917], ["Sr", 0.2779, 0.7318, 0.8812], ["Al", 0.9769, 0.0263, 0.7044], ["Sr", 0.4787, 0.4862, 0.6437], ["O", 0.2527, 0.6006, 0.5801], ["O", 0.7362, 0.3875, 0.5842], ["Al", 0.4295, 0.6081, 0.7617], ["O", 0.3227, 0.1836, 0.9671], ["O", 0.9051, 0.2135, 0.5844], ["Al", 0.5196, 0.1682, 0.7258], ["O", 0.3983, 0.1422, 0.8681], ["O", 0.9611, 0.5925, 0.6971], ["Sr", 0.3126, 0.2987, 0.7235], ["O", 0.7163, 0.1011, 0.6471], ["Sr", 0.0393, 0.1388, 0.6153], ["O", 0.8253, 0.6649, 0.9641], ["O", 0.3606, 0.0878, 0.7057], ["Sr", 0.9351, 0.2686, 0.887], ["O", 0.1667, 0.8098, 0.7296], ["O", 0.4105, 0.8704, 0.6932], ["Sr", 0.5238, 0.4139, 0.7849], ["Sr", 0.9504, 0.6985, 0.6537], ["Sr", 0.2144, 0.448, 0.8057], ["Al", 0.9243, 0.1304, 0.8341], ["Sr", 0.9258, 0.1417, 0.7651], ["O", 0.0431, 0.1828, 0.8073], ["Sr", 0.4598, 0.7512, 0.6047], ["O", 0.0474, 0.9841, 0.5806], ["O", 0.4944, 0.7077, 0.6491], ["Sr", 0.1958, 0.0265, 0.9343], ["Sr", 0.0422, 0.455, 0.605], ["Sr", 0.5182, 0.0884, 0.6661], ["Sr", 0.7806, 0.4482, 0.735], ["Al", 0.8503, 0.0274, 0.9506], ["O", 0.9135, 0.3661, 0.7608], ["O", 0.0738, 0.1059, 0.7332], ["O", 0.8438, 0.1699, 0.9647], ["O", 0.4663, 0.0034, 0.7421], ["Al", 0.3223, 0.8366, 0.9517], ["O", 0.8689, 0.4444, 0.6344], ["O", 0.3127, 0.4264, 0.7632], ["O", 0.6752, 0.2596, 0.8912], ["Al", 0.0046, 0.7506, 0.7125], ["O", 0.7989, 0.9635, 0.7052], ["O", 0.1512, 0.4689, 0.9005], ["Sr", 0.8176, 0.5645, 0.8729]]}, "structure_after_r2scan": {"lattice_angstrom": [[9.567, 5.524, 0.0], [-9.567, 5.524, 0.0], [0.0, 0.0, 51.275]], "sites_fractional": [["Ga", 0.0046, 0.5196, 0.5451], ["Ga", 0.1482, 0.8168, 0.5436], ["Ga", 0.0058, 0.0008, 0.5475], ["Ga", 0.1714, 0.3389, 0.5417], ["Ga", 0.3247, 0.6572, 0.5476], ["Ga", 0.3405, 0.1639, 0.5461], ["Ga", 0.4987, 0.4875, 0.552], ["Ga", 0.6698, 0.8359, 0.5495], ["Ga", 0.4875, 0.9863, 0.5507], ["Ga", 0.6715, 0.3354, 0.5501], ["Ga", 0.8491, 0.6627, 0.5439], ["Ga", 0.8453, 0.1718, 0.5503], ["N", 0.1721, 0.6676, 0.5314], ["N", 0.3238, 0.9873, 0.5349], ["N", 0.1727, 0.171, 0.535], ["N", 0.3431, 0.4999, 0.5348], ["N", 0.4979, 0.8257, 0.5359], ["N", 0.5071, 0.3336, 0.5348], ["N", 0.6712, 0.6611, 0.5386], ["N", 0.8385, 0.0039, 0.5357], ["N", 0.6658, 0.161, 0.5387], ["N", 0.8306, 0.4914, 0.5324], ["N", 0.9968, 0.8369, 0.5313], ["N", 0.0049, 0.3442, 0.5354], ["Ga", 0.168, 0.6668, 0.4948], ["Ga", 0.333, 0.9979, 0.4968], ["Ga", 0.1674, 0.1657, 0.4963], ["Ga", 0.337, 0.502, 0.4965], ["Ga", 0.4998, 0.8329, 0.4978], ["Ga", 0.5024, 0.3351, 0.4972], ["Ga", 0.6663, 0.6656, 0.4983], ["Ga", 0.8336, 0.0004, 0.4976], ["Ga", 0.666, 0.1657, 0.4988], ["Ga", 0.8319, 0.4979, 0.4953], ["Ga", 0.9996, 0.8343, 0.4946], ["Ga", 0.9986, 0.3342, 0.4964], ["N", 0.0, 0.5, 0.4841], ["N", 0.1667, 0.8333, 0.4841], ["N", 0.0, 0.0, 0.4841], ["N", 0.1667, 0.3333, 0.4841], ["N", 0.3333, 0.6667, 0.4841], ["N", 0.3333, 0.1667, 0.4841], ["N", 0.5, 0.5, 0.4841], ["N", 0.6667, 0.8333, 0.4841], ["N", 0.5, 0.0, 0.4841], ["N", 0.6667, 0.3333, 0.4841], ["N", 0.8333, 0.6667, 0.4841], ["N", 0.8333, 0.1667, 0.4841], ["Ga", 0.0, 0.5, 0.4459], ["Ga", 0.1667, 0.8333, 0.4459], ["Ga", 0.0, 0.0, 0.4459], ["Ga", 0.1667, 0.3333, 0.4459], ["Ga", 0.3333, 0.6667, 0.4459], ["Ga", 0.3333, 0.1667, 0.4459], ["Ga", 0.5, 0.5, 0.4459], ["Ga", 0.6667, 0.8333, 0.4459], ["Ga", 0.5, 0.0, 0.4459], ["Ga", 0.6667, 0.3333, 0.4459], ["Ga", 0.8333, 0.6667, 0.4459], ["Ga", 0.8333, 0.1667, 0.4459], ["N", 0.1667, 0.6667, 0.4334], ["N", 0.3333, 1.0, 0.4334], ["N", 0.1667, 0.1667, 0.4334], ["N", 0.3333, 0.5, 0.4334], ["N", 0.5, 0.8333, 0.4334], ["N", 0.5, 0.3333, 0.4334], ["N", 0.6667, 0.6667, 0.4334], ["N", 0.8333, 1.0, 0.4334], ["N", 0.6667, 0.1667, 0.4334], ["N", 0.8333, 0.5, 0.4334], ["N", 0.0, 0.8333, 0.4334], ["N", 1.0, 0.3333, 0.4334], ["Ga", 0.1667, 0.6667, 0.3952], ["Ga", 0.3333, 1.0, 0.3952], ["Ga", 0.1667, 0.1667, 0.3952], ["Ga", 0.3333, 0.5, 0.3952], ["Ga", 0.5, 0.8333, 0.3952], ["Ga", 0.5, 0.3333, 0.3952], ["Ga", 0.6667, 0.6667, 0.3952], ["Ga", 0.8333, 1.0, 0.3952], ["Ga", 0.6667, 0.1667, 0.3952], ["Ga", 0.8333, 0.5, 0.3952], ["Ga", 0.0, 0.8333, 0.3952], ["Ga", 1.0, 0.3333, 0.3952], ["N", 0.0, 0.5, 0.3828], ["N", 0.1667, 0.8333, 0.3828], ["N", 0.0, 0.0, 0.3828], ["N", 0.1667, 0.3333, 0.3828], ["N", 0.3333, 0.6667, 0.3828], ["N", 0.3333, 0.1667, 0.3828], ["N", 0.5, 0.5, 0.3828], ["N", 0.6667, 0.8333, 0.3828], ["N", 0.5, 0.0, 0.3828], ["N", 0.6667, 0.3333, 0.3828], ["N", 0.8333, 0.6667, 0.3828], ["N", 0.8333, 0.1667, 0.3828], ["Ga", 0.0, 0.5, 0.3446], ["Ga", 0.1667, 0.8333, 0.3446], ["Ga", 0.0, 0.0, 0.3446], ["Ga", 0.1667, 0.3333, 0.3446], ["Ga", 0.3333, 0.6667, 0.3446], ["Ga", 0.3333, 0.1667, 0.3446], ["Ga", 0.5, 0.5, 0.3446], ["Ga", 0.6667, 0.8333, 0.3446], ["Ga", 0.5, 0.0, 0.3446], ["Ga", 0.6667, 0.3333, 0.3446], ["Ga", 0.8333, 0.6667, 0.3446], ["Ga", 0.8333, 0.1667, 0.3446], ["N", 0.1667, 0.6667, 0.3321], ["N", 0.3333, 1.0, 0.3321], ["N", 0.1667, 0.1667, 0.3321], ["N", 0.3333, 0.5, 0.3321], ["N", 0.5, 0.8333, 0.3321], ["N", 0.5, 0.3333, 0.3321], ["N", 0.6667, 0.6667, 0.3321], ["N", 0.8333, 1.0, 0.3321], ["N", 0.6667, 0.1667, 0.3321], ["N", 0.8333, 0.5, 0.3321], ["N", 0.0, 0.8333, 0.3321], ["N", 1.0, 0.3333, 0.3321], ["H", 0.3333, 1.0, 0.3122], ["H", 0.1667, 0.1667, 0.3122], ["H", 0.3333, 0.5, 0.3122], ["H", 0.5, 0.8333, 0.3122], ["H", 0.6667, 0.6667, 0.3122], ["H", 0.6667, 0.1667, 0.3122], ["H", 0.8333, 0.5, 0.3122], ["H", 0.0, 0.8333, 0.3122], ["H", 1.0, 0.3333, 0.3122], ["Ga", 0.9975, 0.5034, 0.9983], ["Ga", 0.163, 0.8349, 0.0015], ["Ga", 0.998, 0.0, 0.998], ["Ga", 0.1639, 0.3309, 0.0089], ["Ga", 0.3315, 0.6725, 0.9993], ["Ga", 0.3314, 0.1662, 0.0021], ["Ga", 0.4977, 0.4992, 0.9984], ["Ga", 0.6692, 0.84, 0.9985], ["Ga", 0.496, 0.0, 0.999], ["Ga", 0.664, 0.3352, 0.9987], ["Ga", 0.8282, 0.6665, 0.9989], ["Ga", 0.8342, 0.1688, 0.0001], ["N", 0.1643, 0.6671, 0.0129], ["N", 0.3326, 0.0009, 0.0135], ["N", 0.1622, 0.1631, 0.0137], ["N", 0.3319, 0.5027, 0.0115], ["N", 0.5005, 0.8352, 0.0119], ["N", 0.4989, 0.3364, 0.013], ["N", 0.6602, 0.6679, 0.0115], ["N", 0.8352, 0.0029, 0.0127], ["N", 0.6649, 0.1674, 0.0114], ["N", 0.8305, 0.4995, 0.012], ["N", 0.9957, 0.835, 0.0123], ["N", 0.9988, 0.3367, 0.013], ["Ga", 0.166, 0.6664, 0.0504], ["Ga", 0.3338, 0.9995, 0.0509], ["Ga", 0.1655, 0.163, 0.0517], ["Ga", 0.3366, 0.5036, 0.051], ["Ga", 0.5011, 0.8343, 0.05], ["Ga", 0.5011, 0.3345, 0.0505], ["Ga", 0.6663, 0.6674, 0.0497], ["Ga", 0.8337, 0.9998, 0.0502], ["Ga", 0.6656, 0.1667, 0.0498], ["Ga", 0.8327, 0.5001, 0.0499], ["Ga", 0.9988, 0.8334, 0.0502], ["Ga", 0.9969, 0.334, 0.0514], ["N", 0.0, 0.5, 0.0631], ["N", 0.1667, 0.8333, 0.0631], ["N", 0.0, 0.0, 0.0631], ["N", 0.1667, 0.3333, 0.0631], ["N", 0.3333, 0.6667, 0.0631], ["N", 0.3333, 0.1667, 0.0631], ["N", 0.5, 0.5, 0.0631], ["N", 0.6667, 0.8333, 0.0631], ["N", 0.5, 0.0, 0.0631], ["N", 0.6667, 0.3333, 0.0631], ["N", 0.8333, 0.6667, 0.0631], ["N", 0.8333, 0.1667, 0.0631], ["Ga", 0.0, 0.5, 0.1013], ["Ga", 0.1667, 0.8333, 0.1013], ["Ga", 0.0, 0.0, 0.1013], ["Ga", 0.1667, 0.3333, 0.1013], ["Ga", 0.3333, 0.6667, 0.1013], ["Ga", 0.3333, 0.1667, 0.1013], ["Ga", 0.5, 0.5, 0.1013], ["Ga", 0.6667, 0.8333, 0.1013], ["Ga", 0.5, 0.0, 0.1013], ["Ga", 0.6667, 0.3333, 0.1013], ["Ga", 0.8333, 0.6667, 0.1013], ["Ga", 0.8333, 0.1667, 0.1013], ["N", 0.1667, 0.6667, 0.1138], ["N", 0.3333, 1.0, 0.1138], ["N", 0.1667, 0.1667, 0.1138], ["N", 0.3333, 0.5, 0.1138], ["N", 0.5, 0.8333, 0.1138], ["N", 0.5, 0.3333, 0.1138], ["N", 0.6667, 0.6667, 0.1138], ["N", 0.8333, 1.0, 0.1138], ["N", 0.6667, 0.1667, 0.1138], ["N", 0.8333, 0.5, 0.1138], ["N", 0.0, 0.8333, 0.1138], ["N", 1.0, 0.3333, 0.1138], ["Ga", 0.1667, 0.6667, 0.152], ["Ga", 0.3333, 1.0, 0.152], ["Ga", 0.1667, 0.1667, 0.152], ["Ga", 0.3333, 0.5, 0.152], ["Ga", 0.5, 0.8333, 0.152], ["Ga", 0.5, 0.3333, 0.152], ["Ga", 0.6667, 0.6667, 0.152], ["Ga", 0.8333, 1.0, 0.152], ["Ga", 0.6667, 0.1667, 0.152], ["Ga", 0.8333, 0.5, 0.152], ["Ga", 0.0, 0.8333, 0.152], ["Ga", 1.0, 0.3333, 0.152], ["N", 0.0, 0.5, 0.1644], ["N", 0.1667, 0.8333, 0.1644], ["N", 0.0, 0.0, 0.1644], ["N", 0.1667, 0.3333, 0.1644], ["N", 0.3333, 0.6667, 0.1644], ["N", 0.3333, 0.1667, 0.1644], ["N", 0.5, 0.5, 0.1644], ["N", 0.6667, 0.8333, 0.1644], ["N", 0.5, 0.0, 0.1644], ["N", 0.6667, 0.3333, 0.1644], ["N", 0.8333, 0.6667, 0.1644], ["N", 0.8333, 0.1667, 0.1644], ["Ga", 0.0, 0.5, 0.2026], ["Ga", 0.1667, 0.8333, 0.2026], ["Ga", 0.0, 0.0, 0.2026], ["Ga", 0.1667, 0.3333, 0.2026], ["Ga", 0.3333, 0.6667, 0.2026], ["Ga", 0.3333, 0.1667, 0.2026], ["Ga", 0.5, 0.5, 0.2026], ["Ga", 0.6667, 0.8333, 0.2026], ["Ga", 0.5, 0.0, 0.2026], ["Ga", 0.6667, 0.3333, 0.2026], ["Ga", 0.8333, 0.6667, 0.2026], ["Ga", 0.8333, 0.1667, 0.2026], ["N", 0.1667, 0.6667, 0.2151], ["N", 0.3333, 1.0, 0.2151], ["N", 0.1667, 0.1667, 0.2151], ["N", 0.3333, 0.5, 0.2151], ["N", 0.5, 0.8333, 0.2151], ["N", 0.5, 0.3333, 0.2151], ["N", 0.6667, 0.6667, 0.2151], ["N", 0.8333, 1.0, 0.2151], ["N", 0.6667, 0.1667, 0.2151], ["N", 0.8333, 0.5, 0.2151], ["N", 0.0, 0.8333, 0.2151], ["N", 1.0, 0.3333, 0.2151], ["H", 0.3333, 1.0, 0.235], ["H", 0.1667, 0.1667, 0.235], ["H", 0.3333, 0.5, 0.235], ["H", 0.5, 0.8333, 0.235], ["H", 0.6667, 0.6667, 0.235], ["H", 0.6667, 0.1667, 0.235], ["H", 0.8333, 0.5, 0.235], ["H", 0.0, 0.8333, 0.235], ["H", 1.0, 0.3333, 0.235], ["Al", 0.4732, 0.3149, 0.953], ["Al", 0.7612, 0.7022, 0.7602], ["O", 0.1288, 0.4264, 0.6955], ["O", 0.9454, 0.9048, 0.6363], ["O", 0.8492, 0.7249, 0.905], ["O", 0.3205, 0.3329, 0.6781], ["O", 0.4889, 0.6931, 0.8834], ["O", 0.5232, 0.2907, 0.7455], ["Sr", 0.5969, 0.1343, 0.8466], ["O", 0.7638, 0.5771, 0.782], ["Sr", 0.8677, 0.7819, 0.817], ["Sr", 0.6613, 0.1504, 0.9373], ["O", 0.3198, 0.7974, 0.8363], ["O", 0.9922, 0.6594, 0.8419], ["O", 0.5881, 0.6376, 0.7494], ["O", 0.8593, 0.2404, 0.8393], ["O", 0.6004, 0.3298, 0.8246], ["O", 0.3229, 0.68, 0.9632], ["O", 0.7243, 0.5849, 0.6289], ["Sr", 0.8008, 0.8895, 0.8828], ["O", 0.1216, 0.372, 0.6424], ["Al", 0.1581, 0.3228, 0.6734], ["O", 0.6711, 0.6103, 0.8402], ["O", 0.1491, 0.8931, 0.8081], ["Sr", 0.0808, 0.9248, 0.7634], ["O", 0.456, 0.9463, 0.5856], ["Sr", 0.8749, 0.3117, 0.6737], ["O", 0.0035, 0.0223, 0.9618], ["O", 0.7665, 0.9422, 0.8358], ["Sr", 0.5732, 0.8438, 0.7242], ["Sr", 0.1665, 0.4469, 0.9467], ["O", 0.6743, 0.8412, 0.5848], ["O", 0.0043, 0.6759, 0.5698], ["O", 0.0124, 0.8812, 0.6942], ["Sr", 0.2151, 0.1146, 0.8395], ["O", 0.2635, 0.8347, 0.9204], ["Al", 0.4204, 0.2731, 0.6028], ["O", 0.011, 0.1117, 0.8625], ["Sr", 0.1971, 0.0546, 0.6646], ["Sr", 0.8763, 0.4482, 0.8044], ["O", 0.4349, 0.6515, 0.7947], ["O", 0.6258, 0.316, 0.9634], ["O", 0.2169, 0.8394, 0.6448], ["O", 0.1729, 0.8396, 0.9661], ["Sr", 0.2293, 0.9435, 0.6023], ["O", 0.7013, 0.8733, 0.9631], ["O", 0.4598, 0.4366, 0.5873], ["Al", 0.5105, 0.2506, 0.8909], ["O", 0.0367, 0.1404, 0.6785], ["O", 0.5581, 0.4142, 0.8771], ["O", 0.554, 0.2904, 0.6254], ["Sr", 0.5344, 0.7335, 0.8363], ["O", 0.003, 0.4951, 0.9632], ["Sr", 0.7412, 0.8983, 0.6591], ["Sr", 0.8354, 0.7742, 0.5988], ["O", 0.8798, 0.7054, 0.7372], ["Sr", 0.6713, 0.1428, 0.6041], ["Al", 0.3298, 0.9105, 0.7189], ["Al", 0.7228, 0.4344, 0.618], ["O", 0.4329, 0.2598, 0.9204], ["O", 0.6592, 0.2228, 0.7047], ["Al", 0.5467, 0.4309, 0.843], ["O", 0.8444, 0.8694, 0.7742], ["O", 0.1285, 0.6179, 0.799], ["O", 0.3546, 0.6794, 0.7453], ["Sr", 0.3479, 0.8105, 0.7828], ["Sr", 0.3588, 0.4481, 0.8855], ["O", 0.3979, 0.1559, 0.5786], ["Sr", 0.657, 0.6764, 0.9367], ["Sr", 0.2674, 0.6619, 0.6683], ["O", 0.4759, 0.4726, 0.9619], ["O", 0.4698, 0.9796, 0.9633], ["Sr", 0.1144, 0.528, 0.7353], ["O", 0.372, 0.3905, 0.8361], ["O", 0.2713, 0.1827, 0.6223], ["Sr", 0.9825, 0.6648, 0.9382], ["Al", 0.1478, 0.744, 0.8236], ["O", 0.8312, 0.0497, 0.9174], ["Sr", 0.2854, 0.7226, 0.8833], ["Al", 0.9714, 0.0157, 0.7049], ["Sr", 0.476, 0.4799, 0.6449], ["O", 0.2493, 0.5952, 0.58], ["O", 0.734, 0.3875, 0.5843], ["Al", 0.4234, 0.5928, 0.7627], ["O", 0.3221, 0.1805, 0.9671], ["O", 0.9003, 0.2098, 0.5847], ["Al", 0.518, 0.1582, 0.7266], ["O", 0.3923, 0.125, 0.8694], ["O", 0.9636, 0.5884, 0.6976], ["Sr", 0.3077, 0.2856, 0.7245], ["O", 0.7116, 0.0915, 0.6471], ["Sr", 0.0333, 0.133, 0.616], ["O", 0.8155, 0.6626, 0.9643], ["O", 0.3586, 0.0771, 0.7068], ["Sr", 0.9332, 0.2584, 0.8864], ["O", 0.1628, 0.803, 0.7314], ["O", 0.4045, 0.8555, 0.6953], ["Sr", 0.5227, 0.4035, 0.785], ["Sr", 0.9517, 0.6968, 0.6543], ["Sr", 0.2066, 0.4309, 0.8065], ["Al", 0.9149, 0.115, 0.8341], ["Sr", 0.92, 0.1315, 0.7652], ["O", 0.0345, 0.1642, 0.8076], ["Sr", 0.4546, 0.7479, 0.6053], ["O", 0.0422, 0.9815, 0.581], ["O", 0.4891, 0.7017, 0.6495], ["Sr", 0.1996, 0.0238, 0.9338], ["Sr", 0.0395, 0.4483, 0.6057], ["Sr", 0.5105, 0.0669, 0.6675], ["Sr", 0.7769, 0.4395, 0.7353], ["Al", 0.8526, 0.0249, 0.9507], ["O", 0.9099, 0.3568, 0.7614], ["O", 0.0671, 0.0936, 0.7339], ["O", 0.8534, 0.172, 0.9647], ["O", 0.4646, 0.9941, 0.7435], ["Al", 0.3173, 0.8298, 0.952], ["O", 0.865, 0.4392, 0.6345], ["O", 0.3107, 0.4105, 0.7648], ["O", 0.67, 0.2442, 0.892], ["Al", 0.0035, 0.7447, 0.7133], ["O", 0.7928, 0.9501, 0.7054], ["O", 0.1525, 0.4597, 0.9007], ["Sr", 0.8116, 0.5568, 0.8735]]}, "definitions": "The barrier for holes is the channel's valence edge less the insulator's, and that for electrons is the insulator's conduction edge less the channel's. By our own rule, the glass's valence edge passes over one filled level for every 20 anions, which in oxides usually puts it 0.2 to 0.7 eV under the highest, and with nitrogen can put it further. Its conduction edge passes over up to as many empty levels that are spread over fewer than ten atoms.", "run_times": ["r²SCAN and HSE06 on the channel's crystal (4 atoms): 11 s on 16 vCPUs (Intel Xeon).", "melt, quench and vibrations of the glass with PET-MAD, 6 runs (114 atoms): 2,126 to 2,203 s each on 4 vCPUs (AMD EPYC).", "r²SCAN relaxation of the glass in the DFT code, 6 runs (114 atoms): 162 to 556 s each on 16 vCPUs (AMD EPYC, Intel Xeon).", "levels of the glass in the DFT code, once with HSE06 and twice with dielectric-dependent PBE0, 6 runs (114 atoms): 250 to 429 s each on 16 vCPUs (AMD EPYC).", "melt and quench of the insulator on the channel with PET-MAD, 10 runs (291 atoms): 1,224 to 3,970 s each on 16 vCPUs (AMD EPYC).", "r²SCAN relaxation of the stack in the DFT code, 10 runs (381 atoms): 335 to 844 s each on 16 vCPUs (AMD EPYC, Intel Xeon)."]}